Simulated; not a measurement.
{"formula": "RaSe2", "space_group": "C2/c", "property": "relaxed structure and formation energy", "method": {"name": "r²SCAN+rVV10", "program": "dft", "known_error": "On compounds with a large volume per atom in our tests, it missed measured formation enthalpies by 0.06 eV per atom and volumes by 1.7% on average."}, "notes": ["A learned potential took the relaxation's first steps, and DFT finished it. No distortion of lower symmetry was looked for, except any that an order of spins or orbitals brings, so the crystal may be unstable against one.", "The values with spin–orbit coupling rest on a further run, with no atom moved. All the others leave it out.", "The hull is built from a list of measured and predicted phases of these elements, in the same method. Most of those were relaxed by a learned potential and then loosely by DFT, which in a few left the potential's cell as it was.", "The formation energy is relative to bcc Ra and trigonal Se.", "Nearly all the compounds of Ra from which the hull is built are copies of like elements' compounds, so a missing competing phase is likelier than usual.", "Radium has no stable isotope, so this crystal is radioactive.", "The gap in r²SCAN+rVV10 is typically 20 to 30% too narrow, by our tests."], "caution": "Some of these results are doubtful; see the notes after them.", "values": {"formation_energy_eV_per_atom": -1.548, "energy_above_hull_meV_per_atom": 14, "cohesive_energy_eV_per_atom": 3.91, "band_gap_eV": 1.14, "gap_is_direct": false, "least_direct_gap_eV": 1.17, "density_g_per_cm3": 5.99, "volume_Å3_per_atom": 35.47, "magnetic_order": "none", "formation_energy_with_spin_orbit_eV_per_atom": -1.546, "band_gap_with_spin_orbit_eV": 1.08, "least_direct_gap_with_spin_orbit_eV": 1.12, "dimensions_of_bonding": 3, "is_polar": false, "nearest_neighbours_Å": {"Se–Se": 2.42, "Ra–Se": 3.35}, "neighbours": {"Ra": "8 Se at 3.35 to 3.46 Å", "Se": "1 Se at 2.42 Å and 4 Ra at 3.35 to 3.46 Å"}, "lowest_mixture_of_other_formulas": [{"formula": "RaSe3", "space_group": "P-42_1m", "share_of_atoms": 0.667, "formation_energy_eV_per_atom": -1.217, "structure_is_by_analogy": true}, {"formula": "RaSe", "space_group": "Fm-3m", "share_of_atoms": 0.333, "formation_energy_eV_per_atom": -2.251, "structure_is_by_analogy": true}], "energy_above_that_mixture_meV_per_atom": 14}, "structure": {"cell": {"a": 9.928, "b": 5.023, "c": 9.644, "beta": 117.74}, "sites": [["Ra", "4e", 0, 0.1336, 0.25], ["Se", "8f", 0.1568, 0.3655, 0.0253]], "relaxed_in": "r²SCAN+rVV10", "before_relaxation": {"source": "a guess, made by putting other elements into another crystal's structure, with its cell estimated from like compounds, by learned potentials and a fit to DFT's volumes", "space_group": "C2/c", "cell": {"a": 10.194, "b": 4.844, "c": 9.451, "beta": 110.76}, "sites": [["Ra", "4e", 0, 0.0415, 0.25], ["Se", "8f", 0.1216, 0.4407, 0.0286]]}}, "notes_on_the_results": {"notes": ["The crystal's relaxation moved far from the starting structure.", "Through its 8 Se, Ra shares edges with 10 Ra, and corners with 4 Ra.", "Another structure of this formula, one built by analogy with a form of BaTe₂, in space group I4/mcm, lies 8 meV per atom above the crystal.", "No moments survive from a start with parallel spins.", "The band gap is indirect, from the zone-boundary point k = (0.5, 0.5, −0.5) to the zone-boundary point k = (1, 0, 0). The least direct gap lies at the zone-boundary point k = (0.5, 0.5, −0.5). Here k is in the reciprocal axes of the conventional cell."]}, "run_times": {"relaxation_and_ground_state": ["The learned potential PET-MAD, first guess at the structure, which DFT may not use (6 atoms): 14 s on 4 vCPUs (AMD EPYC).", "r²SCAN+rVV10 single point, 2 runs (6 atoms): 18 s (30 k-points) and 58 s (50 k-points, spin-polarised) on 4 vCPUs (Intel Xeon).", "r²SCAN+rVV10 relaxation, 2 runs (6 atoms): 82 s (60 k-points, 5 steps) and 5.4 min (50 k-points, 17 steps) on 4 vCPUs (Intel Xeon).", "r²SCAN+rVV10 relaxation (6 atoms, 192 k-points, 3 steps): 15 s on 16 vCPUs (AMD EPYC).", "r²SCAN+rVV10 single point with band energies, 2 runs (6 atoms, 60 k-points): 23 s (bands at 24 k-points) and 37 s (bands at 78 k-points) on 4 vCPUs (Intel Xeon).", "r²SCAN+rVV10+SOC single point with band energies (6 atoms, 30 k-points, bands at 10 k-points): 20 s on 16 vCPUs (AMD EPYC).", "Together these used 46 vCPU-minutes."]}}